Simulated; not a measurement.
{"molecule": "SiCl2(NHMe2)", "what": "The cross section and rate for the ionisation of dichloro(dimethylamine)silicon by electrons, with its polarisability, in the gas", "formula": "C2H7Cl2NSi", "ligands": {"NHMe2": "dimethylamine"}, "about": "Each species is calculated as one molecule in vacuum, in its lowest form found. Molecules are chosen to fill series, and some have never been made.", "series": ["The ions of MCl2(NHMe2), in the gas", "The ions of SiCl2L (L neutral), in the gas"], "method": {"structure": "The lowest form found of the neutral, a singlet, from starts that the learned potential OrbMol-v2 proposed. It was relaxed in ωB97X-D3(BJ), in PySCF.", "cross_section": "The binary-encounter-Bethe (BEB) model of Kim and Rudd (Phys. Rev. A 50, 3954), a formula with no fitted constant, on the binding and kinetic energies of Hartree–Fock orbitals from PySCF 2.15.1. Those are in def2-TZVP. The level with the largest share (95%) of the orbital that ωB97X-D3(BJ)'s ion lacks is moved to ωB97M-V's vertical ionisation energy, as is any that lies above that, and the others keep Hartree–Fock's energies, which are often too deep. The rates depend strongly on those levels, so they're rougher than the peak. It's the total over all the ions that a collision gives, but leaves out excitation followed by autoionisation. Orbitals of like energies are listed together. Atoms beyond Ne have that basis uncontracted, and SBKJC core potentials, after Huo and Kim (Chem. Phys. Lett. 319, 576). Ionisation from those cores is left out.", "on_G₀W₀'s_levels": "The same sum, on ωB97X-D3(BJ)'s orbitals in that basis, with their binding energies from PySCF's G₀W₀ (density-fitted, by analytic continuation), and with no level moved. Each estimates a band of the photoelectron spectrum, without spin–orbit coupling, though beyond about 20 eV a real band often breaks up into satellites. Levels that DFT puts deeper than 40 eV only keep DFT's energies, and are marked so. A level's make-up is Löwdin's, in the free atoms' orbitals.", "dipole_and_polarisability": "ωB97M-V without its VV10 term, in PySCF, with all electrons in x2c-TZVPPall and diffuse functions. The polarisability is the electronic part alone, from the dipole in small static fields."}, "checks_against_measurements": ["On 13 measured peak cross sections of main-group molecules (etchants, CO2 and halides of Si, Ga, Ge and Sn), BEB on Hartree–Fock's levels is off by a mean of 1.54 Å² (20.6%), and it misses the limits that were set beforehand (20% in values, 50% in their differences, and 85% of those with the right sign). Its mean signed error is -9.8%, and its largest is 3.71 Å². Its differences between related molecules are 38% off, and 10 of the 11 that are clearly not zero have the right sign. On those 13, BEB on G₀W₀'s levels is off by 22.7%, and misses the limits too. On 7 more (alcohols, oxides of nitrogen and C2H2), which are too few to judge, the two are off by 12.5% and 20.6%, or 16.1% and 19.5% with a rough value for SiMe4.", "The rates, and the cross sections away from the peak, aren't checked.", "On 240 measured photoelectron bands up to 20 eV, of 50 small closed-shell molecules with no metal (matched in order), G₀W₀ is off by a mean of 0.24 eV (1.6%) and at most 1.0 eV, which passes the limit of 3% that was set beforehand. On 58 measured first bands of closed shells, many with heavy atoms, G₀W₀ is off by a mean of 0.15 eV (1.3%) and at most 0.5 eV, which passes the limit of 3% that was set beforehand. Radicals' aren't checked.", "On 16 measured polarisabilities (of hydrides, halides, three metallocenes and OsO4), ωB97M-V is off by a mean of 0.31 Å³ (3.6%), which passes the limit of 6% that was set beforehand, as do its trends. It had no case like this one, so this counts as unchecked."], "vertical_ionisation_energy_eV": {"ωB97M-V": 8.35, "PBE0-D3(BJ)": 8.16, "r²SCAN-D4": 8.04, "B2GP-PLYP-D3(BJ)": 8.23, "CCSD(T)": 8.35}, "Hartree–Fock_orbitals_[binding_eV,kinetic_eV,electrons]": [[8.5, 17.6, 2, "moved to the ionisation energy"], [11.4, 24.7, 2], [11.9, 23.6, 2], [12.1, 26.5, 2], [12.9, 20.7, 2], [13.6, 22.6, 2], [13.8, 31.8, 2], [15.5, 32.2, 4], [16.2, 27.7, 2], [16.8, 20.7, 2], [17.9, 35.0, 2], [19.4, 29.3, 2], [20.3, 29.3, 2], [25.2, 37.5, 2], [27.3, 36.8, 2], [28.6, 15.3, 2], [29.3, 13.6, 2], [35.2, 46.9, 2], [307.4, 435.9, 4], [426.0, 601.9, 2]], "BEB_cross_section_Å²": {"10 eV": 0.479, "12 eV": 1.1, "15 eV": 3.01, "20 eV": 6.8, "30 eV": 12.2, "50 eV": 16.6, "70 eV": 17.3, "100 eV": 16.6, "200 eV": 12.9, "500 eV": 7.4, "1000 eV": 4.45}, "its_peak": {"eV": 70, "Å²": 17.3}, "BEB_rate_coefficient_for_Maxwellian_electrons_m³_per_s": {"kT = 2 eV": {"value": 6.6e-16, "with_the_methods'_highest_and_lowest_ionisation_energies": [6.6e-16, 7.7e-16]}, "kT = 3 eV": {"value": 4.4e-15, "with_the_methods'_highest_and_lowest_ionisation_energies": [4.4e-15, 4.9e-15]}, "kT = 5 eV": {"value": 2.6e-14, "with_the_methods'_highest_and_lowest_ionisation_energies": [2.6e-14, 2.7e-14]}, "kT = 10 eV": {"value": 1.3e-13, "with_the_methods'_highest_and_lowest_ionisation_energies": [1.3e-13, 1.3e-13]}}, "on_G₀W₀'s_levels": {"G₀W₀_levels_[binding_eV,kinetic_eV,electrons,make-up]": [[8.4, 19.1, 2, "33% Si 3s, 33% Si 3p"], [10.7, 25.0, 2, "98% Cl 3p"], [11.2, 23.8, 2, "98% Cl 3p"], [11.3, 27.4, 2, "82% Cl 3p"], [12.0, 20.6, 2, "85% Cl 3p"], [12.8, 22.7, 2, "82% Cl 3p"], [12.8, 31.9, 2, "28% N 2p, 28% Cl 3p"], [14.7, 32.6, 4, "48% C 2p, 34% H 1s"], [15.4, 28.2, 2, "60% C 2p, 36% H 1s"], [15.6, 20.8, 2, "34% Cl 3p, 22% C 2p"], [16.7, 36.0, 2, "44% C 2p, 31% N 2p"], [17.8, 29.5, 2, "32% C 2p, 29% N 2p"], [18.6, 29.3, 2, "41% N 2p, 27% C 2p"], [22.6, 38.3, 2, "35% H 1s, 28% C 2s"], [24.0, 16.0, 2, "82% Cl 3s"], [24.2, 37.4, 2, "45% C 2s, 28% H 1s"], [24.6, 13.6, 2, "79% Cl 3s"], [30.3, 47.5, 2, "49% N 2s"], [281.3, 435.5, 4, "99% C 1s", "DFT's"], [394.6, 601.4, 2, "100% N 1s", "DFT's"]], "BEB_cross_section_Å²": {"10 eV": 0.429, "12 eV": 1.29, "15 eV": 3.68, "20 eV": 8.09, "30 eV": 14.2, "50 eV": 18.7, "70 eV": 19.3, "100 eV": 18.4, "200 eV": 14.1, "500 eV": 8.07, "1000 eV": 4.84}, "its_peak": {"eV": 67, "Å²": 19.3}, "BEB_rate_coefficient_for_Maxwellian_electrons_m³_per_s": {"kT = 2 eV": 7.4e-16, "kT = 3 eV": 5.2e-15, "kT = 5 eV": 3e-14, "kT = 10 eV": 1.5e-13}, "agreement": "Its first level, at 8.42 eV, is 1% above ωB97M-V's vertical ionisation energy. Its peak is 12% above that on Hartree–Fock's levels, and its rate at kT = 3 eV is 16% above theirs."}, "in_ωB97M-V": {"dipole_moment_D": 6.05, "mean_polarisability_Å³": 14.4}, "atoms_in_ωB97X-D3(BJ)_Å": "Si 0.000 0.000 0.000; Cl -1.819 1.006 0.521; Cl 0.472 -0.794 1.933; C -1.838 -1.460 -1.684; N -1.028 -1.674 -0.467; C -0.107 -2.819 -0.622; H -2.367 -2.383 -1.966; H -2.558 -0.654 -1.501; H -1.165 -1.161 -2.501; H -1.643 -1.835 0.328; H -0.660 -3.724 -0.917; H 0.629 -2.571 -1.400; H 0.418 -2.990 0.326", "run_times": ["ωB97X-D3(BJ) relaxations of a neutral species, with its vibrations, and its single points in four functionals and with spin–orbit coupling, and its ions at that structure, its Hartree–Fock orbitals and its dipole in small fields, in PySCF (13 atoms): 279 s on 8 vCPUs (AMD EPYC).", "ωB97X-D3(BJ) single points of a neutral and its cation, with the neutral's Hartree–Fock orbitals and G0W0 levels, in PySCF (13 atoms): 106 s on 4 vCPUs (AMD EPYC)."]}